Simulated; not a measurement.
{"formula": "InZrTe", "space_group": "P4/nmm", "property": "plasma frequency and Fermi velocity", "method": {"name": "r²SCAN", "program": "The DFT code and BoltzTraP2 26.3.1", "known_error": "In our tests on 28 metals, its plasma frequencies missed the measured ones by 13% in the median and were mostly too high, most of all in the magnets Fe and FeSn, at 1.7 and 2.6 times the measured."}, "notes": ["BoltzTraP2 interpolated the bands from 324 irreducible k-points. The sums over the Fermi surface are at 300 K, without spin–orbit coupling. The plasma frequency is Drude's, unscreened. All electrons are taken to have one mean free path λ, which isn't calculated. Correlations that make electrons heavier are left out."], "values": {"plasma_frequency_eV": 4.11, "rms_fermi_velocity_1e5_m_per_s": 5.68, "resistivity_times_mean_free_path_1e-16_ohm_m2": 18.6, "lowest_plasma_frequency_eV": 2.54, "highest_plasma_frequency_eV": 4.71, "resistivity_times_mean_free_path_along_best_axis_1e-16_ohm_m2": 14.9, "resistivity_times_mean_free_path_along_worst_axis_1e-16_ohm_m2": 37.6}, "structure": {"origin_choice": 2, "cell": {"a": 4.038, "c": 8.953}, "sites": [["In", "2a", 0.75, 0.25, 0], ["Zr", "2c", 0.25, 0.25, 0.2708], ["Te", "2c", 0.25, 0.25, 0.6232]], "relaxed_in": "r²SCAN", "starting_structure": "a calculated one from the Alexandria database"}, "ground_state": {"method": "r²SCAN", "program": "dft", "energy_above_hull_meV_per_atom": 55, "magnetic_order": "none"}, "notes_on_the_results": {"notes": ["The plasma frequency is 4.71 eV in the ab plane and 2.54 along c, with a root mean square of 4.11. On their own k-mesh, these sums have 0.49 states per eV and atom at the Fermi level.", "The resistivity times λ is 14.9 × 10⁻¹⁶ Ω m² in the ab plane and 37.6 along c, with a harmonic mean of 18.6."]}, "run_times": {"this_property": ["r²SCAN single point with band energies, 2 runs (6 atoms, 294 k-points): 15 s (bands at 60 k-points) and 17 s (bands at 147 k-points) on 4 vCPUs (AMD EPYC).", "r²SCAN single point with band energies, 3 runs (6 atoms, 294 k-points): from 8 s (bands at 324 k-points) to 11 s (bands at 320 k-points) on 16 vCPUs (AMD EPYC), summing to 28 s.", "BoltzTraP2, band interpolation and Boltzmann transport, 3 runs (6 atoms, 4 bands): from 4 s (60 irreducible k-points) to 6 s (324 irreducible k-points) on 4 vCPUs (AMD EPYC), summing to 14 s.", "Together these used 11 vCPU-minutes."]}}